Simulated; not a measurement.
{"formula": "CoSn2Br6", "space_group": "C2/c", "property": "orbital make-up of the electronic states", "method": {"name": "r²SCAN+U+rVV10 (U = 2.3 eV on Co), with Löwdin's projections of the states", "program": "our DFT code", "known_error": "In our tests on eleven compounds of Cr to Ni, VASP's U, which acts on other orbitals than our DFT code's, gave the d states 1 to 9 points more of the valence edge, in one made the lowest empty state another band's, and moved the d states' centre up by up to 0.4 eV and the anion's p down by up to 0.6 in the five where those were compared, while another choice of orbitals often changes a share by 10 to 60% of itself."}, "notes": ["Our DFT code projects the states on free atoms' orbitals, made orthogonal by Löwdin's method, and our own script averages over energy, so counts and shares are approximate.", "A shell's centre is the mean energy of the middle 80% of its filled states, over all its element's atoms, and its marks are the means around their 10% and 90% points. Its count includes its share of the bonds, so a formally empty shell has one too.", "Energies are from the valence-band top, and states are counted down to −12 eV, or −17 for Sn 5s, Sn 5p and Br 4p. A shell may have gaps between its marks, so its centre is a mean and needn't be a level. Weight in a distant band can pull a mark far out, and the centre too.", "The U lowers the filled states of the shell that it acts on and raises the empty ones, so these figures depend on its size.", "The shares of the highest filled and the lowest empty state are means over any states that are degenerate with them. Those within 0.3 eV can differ, since a flatter band nearby can outweigh that state.", "The rest of the states lies in shells that aren't named, such as most elements' outer s, or in no orbital, as between the atoms. Most metals' empty p shells aren't projected on, so their neighbours' counts and shares take in part of that weight.", "These states are calculated without spin–orbit coupling, which would split Br 4p and Sn 5p.", "The remaining notes are on the crystal's structure and ground state.", "In our tests on five chlorides and bromides, the gap in r²SCAN with a U was up to 1.5 eV too narrow.", "r²SCAN+U+rVV10 can choose the wrong magnetic order, or give one to a crystal that really has none."], "caution": "The crystal's structure or ground state is in some doubt; see the notes after the results.", "structure": {"cell": {"a": 12.863, "b": 17.904, "c": 6.062, "beta": 122.32}, "sites": [["Co", "4e", 0, 0.1773, 0.25], ["Sn", "8f", 0.1366, 0.4009, 0.1222], ["Br", "8f", 0.1106, 0.0946, 0.6247], ["Br", "8f", 0.1283, 0.246, 0.1381], ["Br", "8f", 0.1584, 0.4187, 0.5901]], "relaxed_in": "r²SCAN+U+rVV10 (U = 2.3 eV on Co)", "starting_structure": "a calculated one from the Alexandria database"}, "values": {"filled_shells": {"Co 3d": {"electrons_per_atom": 7.3, "centre_eV": -4.1, "lower_mark_eV": -5.6, "upper_mark_eV": -1.7}, "Sn 5s": {"electrons_per_atom": 1.9, "centre_eV": -5.16, "lower_mark_eV": -8.0, "upper_mark_eV": -0.5}, "Sn 5p": {"electrons_per_atom": 1.5, "centre_eV": null, "lower_mark_eV": null, "upper_mark_eV": -1.2}, "Br 4p": {"electrons_per_atom": 5.4, "centre_eV": -2.42, "lower_mark_eV": -4.5, "upper_mark_eV": -1.0}}, "shares_within_0.3_eV_of_the_valence_band_top_percent": {"Br 4p": 60, "Sn 5s": 27, "Sn 5p": 7, "Co 3d": 4, "the rest": 1}, "shares_within_0.3_eV_of_the_conduction_band_bottom_percent": {"Co 3d": 78, "Br 4p": 9, "Sn 5p": 7, "the rest": 5}, "shares_of_the_highest_filled_state_percent": {"Br 4p": 61, "Sn 5s": 29, "Sn 5p": 6, "Co 3d": 4, "the rest": 1}, "shares_of_the_lowest_empty_state_percent": {"Co 3d": 50, "Sn 5p": 31, "Br 4p": 9, "Sn 5s": 3, "the rest": 7}}, "ground_state": {"method": "r²SCAN+U+rVV10", "program": "our DFT code", "energy_above_hull_meV_per_atom": 68, "magnetic_order": "antiferromagnetic"}, "notes_on_the_results": {"notes": ["Part of Sn 5p lies far down, among the s bands, which pull its lower mark down to −14.3 eV, and can pull its centre too, which comes out at −4.27 eV, so neither is given as a value.", "The remaining notes are on the crystal's structure and ground state.", "The crystal's relaxation moved far from the starting structure.", "The electrons with a U may settle in several states, and this is the lowest that a search found in this cell."]}, "run_times": {"this_property": ["Our DFT code, r²SCAN+U+rVV10 single point with density of states (18 atoms, 45 k-points, 360-point k-mesh for the density of states, spin-polarised): 5.5 min on 16 vCPUs (Intel Xeon)."]}}